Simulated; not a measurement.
{"reaction": "[Hg(C₃H₄N₂)(H₂O)₅]²⁺ + C₃H₄N₂ ⇌ [Hg(C₃H₄N₂)₂(H₂O)₂]²⁺ + 3 H₂O", "what": "Binding of C₃H₄N₂, to give Hg(II) with 2 × pyrazole, at a net charge of +2", "ligand": {"name": "pyrazole", "as_a_neutral_molecule": "C₃H₄N₂", "SMILES_without_its_movable_protons,_and_with_its_donors_numbered": "c1cc[n-:1][n:2]1"}, "about": "An equilibrium in water at 25 °C and infinite dilution, of the sort that decides what wet etches, cleans and polishes dissolve and keep in solution. A complex here has one central atom, and is given in its lowest form found, with whatever number of bound waters that has. Ions and ligands are crossed to fill series, so many of these species would really precipitate, polymerise or react further, or form too slowly to be seen, and none of that is considered.", "series": ["Binding of C₃H₄N₂, to give M(II) with 2 × pyrazole, at a net charge of +2", "Binding of L, with a charge of 0, to give Hg(II) with 2 × L, at a net charge of +2", "Binding of C₃H₄N₂, to give Hg(II) with n × pyrazole, at a net charge of +2"], "method": {"solvent": "There are two models of the water, both inside a continuum. The fuller one gives each solute 12 explicit outer waters, beyond any that are bound to its centre. The other has no outer waters. The continuum has no hydrogen bonds, and hydrates small or highly charged ions too weakly, so without outer waters a reaction that neutralises charge is often too favourable by many powers of ten.", "structures": "The learned potential OrbMol-v2, with a cheap continuum and corrections from DFT, searched the number of bound waters, the donors, the protons' places, the shape and the conformation. The lowest forms were then relaxed in B3LYP-D4 by PySCF, in C-PCM water with SMD's radii, with def2-SVP on H to F, def2-TZVP on heavier atoms (less the main groups' f functions), and diffuse functions on N, chalcogens and halogens. They were ranked by their free energy in ωB97M-V, the main method, less 8 kJ/mol for each bound water, which is our estimate of its gain from outer waters. The lowest was given outer waters, as were any close second and any likely form with one or two more bound waters, which may last only among outer ones. The lowest of those was then taken, by that method and the potential's vibrations, or by DFT's own where those were in doubt. It's used in every method. The model with no outer waters uses the form from which that cluster was begun, which needn't be its own lowest. Except under its clusters, a species is described below as it is with no outer waters.", "outer_waters": "The learned potential searched about 250 arrangements of the outer waters on that form, and B3LYP-D4 relaxed the whole of the likeliest cluster in which the solute keeps its protons and ligands. Its vibrations are from one-sided differences of DFT's forces, less the potential's estimate of their anharmonic error. A solute X has the chemical potential of X(H₂O)₁₂, less that of (H₂O)₁₂ at a twelfth of the liquid's concentration. One minimum so stands for the liquid's many arrangements. Bound waters may come off as it relaxes, which leaves more than 12 outer ones, and those further ones are subtracted at water's own chemical potential. The solute's conformation isn't searched again among the waters, so it may keep an inner hydrogen bond that they would really open. A free ligand, or an ion with only water's ligands, usually has the mean of two or three independent searches. Any CCSD(T) value with outer waters is ωB97M-V's, plus what CCSD(T) changes in the reaction without them, in which each proton is for this counted as H₃O⁺ less H₂O. There is none if a species has another form among the waters.", "free_energies": "All methods share the terms for nuclear motion: a rigid rotor with B3LYP-D4's unscaled harmonic vibrations, from differences of its forces, with Grimme's free-rotor entropy for modes under about 100 cm⁻¹. Small imaginary wavenumbers, which waters' nearly free turns often give, count as real. The terms include the spin's multiplicity and the symmetry number, which for a complex and its clusters is that of its donors on the nearest ideal polyhedron, halved if it's chiral and its ligand isn't. A linear complex has the whole molecule's, if that is larger. Other forms, conformers and orbital degeneracy aren't counted. Solutes are at 1 mol/L, and water is the pure liquid.", "energies": "Final energies are single points by PySCF, in the def2-TZVPD basis with density fitting, in SMD's continuum of water at 25 °C, with SMD18's radii for Br and I and at least 2 Å for each metal. Elements past Kr have def2's scalar-relativistic core potentials, and there is no other relativity, no spin–orbit coupling and no counterpoise correction. The second continuum is C-PCM, with 1.2 times the van der Waals radii (1.32 Å for H, and at least 2.4 Å for metals) and no surface tensions. The values in a vacuum are on the same structures. There most ions with two or more negative charges don't bind their last electrons, which only the basis holds in. CCSD(T) is a composite estimate of its basis limit in a vacuum, with ωB97M-V's solvation energy added: Hartree–Fock in quadruple zeta, MP2's correlation extrapolated from triple and quadruple zeta (both by PySCF), and Psi4's DLPNO-CCSD(T) less its local MP2 in triple zeta, with its normal cut-offs, but for a tight one on pairs and looser ones on triples. The bases are jun-cc-pV(n+d)Z for H, B to F and Al to Cl, cc-pwCVnZ for the d block, and aug-cc-pwCVnZ less its highest diffuse shell for the heavier p block, with core potentials from Cu on. The d block's outer cores and the heavier p block's d shells are correlated, and other cores are frozen. On 14 small reactions of ours, the local approximation was 0.014 eV (0.6% of their mean size) from canonical CCSD(T) on average, and at most 0.04 eV (3%), and bound every complex a little too weakly.", "water": "With outer waters, a water molecule's chemical potential is the step from (H₂O)₁₂ to (H₂O)₁₃, by the means of about 16 searches of each. Without them, it's that of one molecule in the continuum, at 55.34 mol/L.", "properties": "Charges, spins and Wiberg's bond orders are of ωB97M-V's orbitals in SMD, in intrinsic atomic orbitals that are built on the free atoms' Hartree–Fock orbitals. The frontier levels are that calculation's too, where the lowest empty one is often a diffuse state, and the dipole is about the centre of mass.", "tests": "Of 464 species that were searched again with twice the starts, 13 came out over 14 kJ/mol lower with outer waters, which is 2.5 powers of ten in a constant, and 13 as much higher. The largest fall was 25 kJ/mol. Of 925 searches of outer waters on ions that had several, 1 ended over 25 kJ/mol above their middle one, or the lower of two. Such a stray is left out, but wouldn't be noticed in a complex with a ligand, which nearly always has only one. In 189 reactions with no outer waters, ωB97M-V/def2-QZVPPD was 2.9 kJ/mol from the main method on average (4.2% of their free energies' mean size). In 189 reactions with no outer waters, ωB97M-V by Psi4 was 0.9 kJ/mol from the main method on average (1.3% of their free energies' mean size).", "runs": "The runs below include those on rival forms, whose warnings needn't apply to the forms that are used."}, "results": [{"model": "with 12 outer waters", "equation": "[Hg(C₃H₄N₂)(H₂O)₅]²⁺ + C₃H₄N₂ ⇌ [Hg(C₃H₄N₂)₂(H₂O)₂]²⁺ + 3 H₂O", "known_error": "Against 553 binding constants that were measured, or follow from measured constants, ωB97M-V's values with 12 outer waters were 2.5 powers of ten off on average (50% of their mean size), with a mean error of +1.8. The other methods' average misses were: PBE0-D3(BJ) 3.3, r²SCAN-D4 2.9, CCSD(T) 2.5 (on 131). Between like-charged cases that differ only in the ion or the ligand, the 2741 changes were off by 67% of their measured mean size, and 92% of the 1754 of a power of ten or more had the right sign. Within one oxidation state, the 2708 changes were off by 67% of their measured mean size, and 92% of the 1736 of a power of ten or more had the right sign. The check of ωB97M-V, whose marks were 2 powers of ten, 50% and 85%, was missed. For the 270 with a ligand that we class, like this one, as binding by one donor, the mean error was +0.3, with a standard deviation of 1.9. For the 78 with this case's charges, the mean error was +2.4, with a standard deviation of 1.8. For the 16 with this ion, the mean error was +0.4, with a standard deviation of 3.3. Too few have this ligand to give an error for those.", "scatter": "Independent searches of one solute's outer waters scatter by about 6 kJ/mol, which here is a standard deviation of about 1.5 in the value.", "log₁₀ K of binding": {"ωB97M-V": 6.0, "PBE0-D3(BJ)": 7.5, "r²SCAN-D4": 6.0, "CCSD(T)": 9.7}, "agreement": "The 4 methods agree in sign, and span 3.7, or 62% of ωB97M-V's value. They share the structures and the model of the water, whose errors aren't in that spread."}, {"model": "with no outer waters", "equation": "[Hg(C₃H₄N₂)(H₂O)₅]²⁺ + C₃H₄N₂ ⇌ [Hg(C₃H₄N₂)₂(H₂O)₂]²⁺ + 3 H₂O", "known_error": "Against 553 binding constants that were measured, or follow from measured constants, ωB97M-V's values with no outer waters were 9.3 powers of ten off on average (185% of their mean size), with a mean error of +9.3. The other methods' average misses were: PBE0-D3(BJ) 10.0, r²SCAN-D4 10.1, LC-ωPBE-D3(BJ) 10.4, CCSD(T) 9.1 (on 188). Between like-charged cases that differ only in the ion or the ligand, the 2741 changes were off by 121% of their measured mean size, and 93% of the 1754 of a power of ten or more had the right sign. Within one oxidation state, the 2708 changes were off by 120% of their measured mean size, and 93% of the 1736 of a power of ten or more had the right sign. The check of ωB97M-V, whose marks were 2 powers of ten, 50% and 85%, was missed. For the 270 with a ligand that we class, like this one, as binding by one donor, the mean error was +6.9, with a standard deviation of 5.1. For the 78 with this case's charges, the mean error was +4.3, with a standard deviation of 3.5. For the 16 with this ion, the mean error was +5.6, with a standard deviation of 5.1. Too few have this ligand to give an error for those.", "log₁₀ K of binding": {"ωB97M-V": 7.7, "PBE0-D3(BJ)": 10.3, "r²SCAN-D4": 7.9, "LC-ωPBE-D3(BJ)": 11.0, "CCSD(T)": 11.4}, "agreement": "The 5 methods agree in sign, and span 3.7, or 48% of ωB97M-V's value. They share the structures and the model of the water, whose errors aren't in that spread.", "in_another_continuum": {"ωB97M-V in C-PCM": 5.9}}], "free_energy's_parts_kJ_per_mol": {"ωB97M-V energy in a vacuum": -23.6, "ωB97M-V SMD solvation": 5.8, "B3LYP-D4 nuclear motion, with spin and symmetry": -26.4, "total with no outer waters": -44.2, "ωB97M-V change to the model with outer waters": 9.9, "total with 12 outer waters": -34.3}, "species": [{"species": "[Hg(C₃H₄N₂)(H₂O)₅]²⁺", "spin": "singlet", "coordination_number": 6, "shape": "distorted octahedral", "opposite_each_other": ["H₂O and H₂O", "H₂O and H₂O", "H₂O and ring N of C₃H₄N₂"], "bonds_to_the_centre": [{"donor": "ring N of C₃H₄N₂", "B3LYP-D4_lengths_Å": [2.153], "ωB97M-V_bond_orders": [0.33]}, {"donor": "H₂O", "B3LYP-D4_lengths_Å": [2.289, 2.448, 2.534, 2.549, 2.725], "ωB97M-V_bond_orders": [0.17, 0.09, 0.07, 0.07, 0.04]}], "ωB97M-V_charges_e": {"Hg": 1.49, "C₃H₄N₂": 0.18, "H₂O, on average": 0.07}, "the_ligands'_movable_protons_are_on": {"ring N": 1}, "most_positive_proton": {"on": "O", "ωB97M-V_charge_e": 0.441, "B3LYP-D4_bond_length_Å": 0.973}, "ωB97M-V_levels_eV": {"highest filled": -10.084, "lowest empty": -0.085}, "ωB97M-V_dipole_D": 6.94, "ωB97M-V_SMD_solvation_energy_kJ_per_mol": -819.4, "CCSD_T1_diagnostic": 0.0129, "B3LYP-D4_zero_point_energy_kJ_per_mol": 503.2, "symmetry_number": 4, "searched": {"relaxations by the learned potential": 176, "constitutions ranked by DFT": 12, "forms that DFT began to relax": 9}, "other_forms": [{"form": "[Hg(C₃H₄N₂)(H₂O)₄]²⁺", "spin": "singlet", "shape": "square pyramidal", "donors": {"ring N of C₃H₄N₂": 1, "H₂O": 4}, "the_ligands'_movable_protons_are_on": {"ring N": 1}, "free_energy_above_it_with_no_outer_waters_kJ_per_mol": {"ωB97M-V": -6.2, "PBE0-D3(BJ)": -8.5, "r²SCAN-D4": -4.0, "LC-ωPBE-D3(BJ)": -10.7}}, {"form": "[Hg(C₃H₄N₂)(H₂O)₃]²⁺", "spin": "singlet", "shape": "seesaw", "donors": {"ring N of C₃H₄N₂": 1, "H₂O": 3}, "the_ligands'_movable_protons_are_on": {"ring N": 1}, "free_energy_above_it_with_no_outer_waters_kJ_per_mol": {"ωB97M-V": 2.7, "PBE0-D3(BJ)": -2.9, "r²SCAN-D4": 5.9, "LC-ωPBE-D3(BJ)": -6.8}}], "forms_compared_with_outer_waters": {"about": "Each is from its own search, and as DFT left it. Their free energies are by ωB97M-V and the learned potential's vibrations, and are unsure by about 10 kJ/mol. ", "forms": [{"form": "[Hg(C₃H₄N₂)(H₂O)₅]²⁺", "spin": "singlet", "shape": "octahedral", "donors": {"ring N of C₃H₄N₂": 1, "H₂O": 5}, "the_ligands'_movable_protons_are_on": {"ring N": 1}, "free_energy_kJ_per_mol": 0}, {"form": "[Hg(C₃H₄N₂)(H₂O)₄]²⁺", "spin": "singlet", "shape": "trigonal bipyramidal", "donors": {"ring N of C₃H₄N₂": 1, "H₂O": 4}, "the_ligands'_movable_protons_are_on": {"ring N": 1}, "free_energy_kJ_per_mol": 7}]}, "its_clusters_with_outer_waters": [{"hydrogen_bonds_given_to_the_outer_waters": 9, "hydrogen_bonds_taken_from_them": 4, "ωB97M-V_charge_on_them_e": 0.43, "B3LYP-D4_bonds_to_the_centre_Å": {"ring N of C₃H₄N₂": [2.13], "H₂O": [2.151, 2.607, 2.614, 2.651, 2.743]}, "ωB97M-V_chemical_potential_less_that_with_no_outer_waters_kJ_per_mol": -13.7}]}, {"species": "C₃H₄N₂", "spin": "singlet", "the_ligands'_movable_protons_are_on": {"ring N": 1}, "most_positive_proton": {"on": "N", "ωB97M-V_charge_e": 0.366, "B3LYP-D4_bond_length_Å": 1.018}, "ωB97M-V_most_negative_donor's_charge_e": -0.34, "ωB97M-V_levels_eV": {"highest filled": -9.419, "lowest empty": 1.356}, "ωB97M-V_dipole_D": 3.29, "ωB97M-V_SMD_solvation_energy_kJ_per_mol": -28.4, "CCSD_T1_diagnostic": 0.012, "B3LYP-D4_zero_point_energy_kJ_per_mol": 186.8, "symmetry_number": 1, "searched": {"relaxations by the learned potential": 132, "constitutions ranked by DFT": 1, "forms that DFT began to relax": 1}, "its_clusters_with_outer_waters": [{"hydrogen_bonds_given_to_the_outer_waters": 1, "hydrogen_bonds_taken_from_them": 2, "ωB97M-V_charge_on_them_e": -0.06, "ωB97M-V_chemical_potential_less_that_with_no_outer_waters_kJ_per_mol": 16.0}, {"hydrogen_bonds_given_to_the_outer_waters": 1, "hydrogen_bonds_taken_from_them": 2, "ωB97M-V_charge_on_them_e": -0.07, "ωB97M-V_chemical_potential_less_that_with_no_outer_waters_kJ_per_mol": 16.1}, {"hydrogen_bonds_given_to_the_outer_waters": 1, "hydrogen_bonds_taken_from_them": 2, "ωB97M-V_charge_on_them_e": -0.06, "ωB97M-V_chemical_potential_less_that_with_no_outer_waters_kJ_per_mol": 13.5}]}, {"species": "[Hg(C₃H₄N₂)₂(H₂O)₂]²⁺", "spin": "singlet", "coordination_number": 4, "shape": "distorted seesaw", "opposite_each_other": ["ring N of C₃H₄N₂ and ring N of C₃H₄N₂"], "bonds_to_the_centre": [{"donor": "ring N of C₃H₄N₂", "B3LYP-D4_lengths_Å": [2.058, 2.058], "ωB97M-V_bond_orders": [0.39, 0.39]}, {"donor": "H₂O", "B3LYP-D4_lengths_Å": [2.716, 2.721], "ωB97M-V_bond_orders": ["under 0.03", "under 0.03"]}], "ωB97M-V_charges_e": {"Hg": 1.39, "C₃H₄N₂, on average": 0.25, "H₂O, on average": 0.06}, "the_ligands'_movable_protons_are_on": {"ring N": 2}, "most_positive_proton": {"on": "O", "ωB97M-V_charge_e": 0.429, "B3LYP-D4_bond_length_Å": 0.97}, "ωB97M-V_levels_eV": {"highest filled": -10.248, "lowest empty": 0.347}, "ωB97M-V_dipole_D": 6.09, "ωB97M-V_SMD_solvation_energy_kJ_per_mol": -749.5, "CCSD_T1_diagnostic": 0.0141, "B3LYP-D4_zero_point_energy_kJ_per_mol": 508.4, "symmetry_number": 2, "searched": {"relaxations by the learned potential": 220, "constitutions ranked by DFT": 11, "forms that DFT began to relax": 9}, "other_forms": [{"form": "[Hg(C₃H₄N₂)₂(H₂O)]²⁺", "spin": "singlet", "shape": "T-shaped", "donors": {"ring N of C₃H₄N₂": 2, "H₂O": 1}, "the_ligands'_movable_protons_are_on": {"ring N": 2}, "free_energy_above_it_with_no_outer_waters_kJ_per_mol": {"ωB97M-V": 3.1, "PBE0-D3(BJ)": 1.7, "r²SCAN-D4": 4.9, "LC-ωPBE-D3(BJ)": -0.9}}, {"form": "[Hg(C₃H₄N₂)₂]²⁺", "spin": "singlet", "shape": "linear", "donors": {"ring N of C₃H₄N₂": 2}, "the_ligands'_movable_protons_are_on": {"ring N": 2}, "free_energy_above_it_with_no_outer_waters_kJ_per_mol": {"ωB97M-V": 10.1, "PBE0-D3(BJ)": 7.6, "r²SCAN-D4": 14.1, "LC-ωPBE-D3(BJ)": 2.4}}], "B3LYP-D4_harmonic_wavenumbers_cm⁻¹": "28 34 36 66 68 94 94 131 145 164 176 226 231 236 241 251 260 263 294 300 306 613 614 636 638 757 764 785 788 909 910 920 920 948 949 959 964 1054 1055 1075 1080 1144 1146 1219 1223 1299 1300 1399 1399 1446 1447 1538 1539 1555 1556 1571 1576 3268 3269 3275 3276 3286 3286 3392 3393 3760 3761 3842 3842", "B3LYP-D4_atoms_Å": "Hg 0.000 0.000 0.000; C -0.188 -4.157 0.302; C 0.309 -3.946 1.588; C 0.449 -2.560 1.708; N 0.059 -1.979 0.559; N -0.324 -2.958 -0.284; H -0.451 -5.069 -0.231; H 0.537 -4.699 2.338; H 0.803 -1.953 2.539; C 0.482 3.928 -1.324; C -0.620 4.190 -0.509; C -0.958 2.959 0.063; N -0.108 2.019 -0.387; N 0.758 2.619 -1.225; H 1.081 4.576 -1.961; H -1.110 5.147 -0.351; H -1.752 2.696 0.759; O -1.010 -1.127 -2.262; O 2.126 0.238 -1.674; H 2.967 -0.021 -1.262; H -0.496 -0.896 -3.052; H 1.494 2.049 -1.664; H 2.040 -0.332 -2.455; H -1.917 -0.841 -2.455; H -0.665 -2.697 -1.219", "its_clusters_with_outer_waters": [{"hydrogen_bonds_given_to_the_outer_waters": 6, "hydrogen_bonds_taken_from_them": 2, "ωB97M-V_charge_on_them_e": 0.33, "B3LYP-D4_bonds_to_the_centre_Å": {"ring N of C₃H₄N₂": [2.076, 2.077], "H₂O": [2.593, 2.604]}, "ωB97M-V_chemical_potential_less_that_with_no_outer_waters_kJ_per_mol": -15.7}], "the_first_cluster's_B3LYP-D4_atoms_Å": "Hg 0.000 0.000 0.000; C 2.326 1.467 3.167; C 1.557 0.592 3.937; C 0.709 -0.047 3.025; N 0.963 0.421 1.791; N 1.942 1.338 1.889; H 3.116 2.162 3.442; H 1.607 0.438 5.012; H -0.059 -0.801 3.181; C -1.284 -1.877 -3.521; C -1.713 -0.595 -3.871; C -1.329 0.222 -2.801; N -0.708 -0.531 -1.878; N -0.688 -1.799 -2.322; H -1.361 -2.829 -4.042; H -2.232 -0.296 -4.777; H -1.465 1.289 -2.643; O -1.938 -1.261 1.172; O -1.324 2.242 0.030; O 0.501 -3.565 -0.674; O 2.683 2.245 -0.527; H 2.294 1.799 1.003; H -0.241 -2.554 -1.727; H -2.294 -0.634 1.843; H -2.614 -1.277 0.450; H -1.208 2.556 0.959; H -2.273 1.982 -0.034; H 1.280 -3.077 -0.306; H -0.094 -3.723 0.095; H 2.866 1.378 -0.967; H 1.900 2.619 -1.001; O -3.930 1.344 0.153; H -4.706 1.855 -0.120; H -4.029 0.445 -0.249; O 5.908 -0.338 -2.112; H 6.368 -0.965 -1.530; H 6.350 0.511 -1.949; O -5.434 -3.298 -0.117; H -6.071 -3.111 0.589; H -4.813 -3.973 0.262; O 0.445 3.279 -1.767; H 0.304 2.854 -2.627; H -0.275 2.930 -1.188; O -3.867 -1.214 -0.772; H -3.631 -1.331 -1.705; H -4.493 -1.956 -0.551; O -3.023 0.790 2.682; H -3.511 1.060 1.867; H -3.699 0.638 3.360; O -1.251 2.908 2.707; H -0.440 2.698 3.196; H -1.857 2.150 2.877; O 1.995 -0.614 -4.038; H 1.222 -0.043 -4.172; H 1.647 -1.514 -4.145; O -3.662 -5.130 0.865; H -2.792 -4.705 1.067; H -3.464 -5.814 0.207; O 3.199 -0.232 -1.583; H 4.164 -0.270 -1.782; H 2.744 -0.383 -2.445; O 2.670 -2.169 0.264; H 2.475 -1.716 1.098; H 2.851 -1.445 -0.389; O -1.295 -3.847 1.433; H -1.533 -2.883 1.477; H -0.920 -4.069 2.298"}], "run_times": ["a search by a learned potential (OrbMol-v2, with a cheap continuum), with single points and forces by B3LYP-D4 in C-PCM water in PySCF (25 atoms): 680 s on 8 vCPUs (AMD EPYC).", "relaxation of the likeliest forms by B3LYP-D4 in C-PCM water, in PySCF, 2 runs (22 to 25 atoms): 209 to 729 s each on 8 vCPUs (AMD EPYC, Intel Xeon).", "a search by a learned potential (OrbMol-v2, with a cheap continuum), with single points by B3LYP-D4 in C-PCM water in PySCF, 2 runs (3 to 9 atoms): 18 to 88 s each on 8 vCPUs (AMD EPYC).", "relaxation of the likeliest forms by B3LYP-D4 in C-PCM water, in PySCF, 2 runs (3 to 9 atoms): 17 to 26 s each on 4 vCPUs (AMD EPYC).", "vibrations by B3LYP-D4 in C-PCM water, in PySCF, 2 runs (3 to 9 atoms): 5 to 80 s each on 4 vCPUs (AMD EPYC, Intel Xeon).", "def2-TZVPD single points in PySCF, in four functionals in SMD water, and in ωB97M-V also in C-PCM and a vacuum, 11 runs (3 to 25 atoms): 11 to 1,115 s each on 4 vCPUs (AMD EPYC, Intel Xeon).", "vibrations by B3LYP-D4 in C-PCM water, in PySCF, 7 runs (19 to 25 atoms): 336 to 1,527 s each on 16 vCPUs (AMD EPYC, Intel Xeon).", "a search of outer waters by a learned potential (OrbMol-v2, with a cheap continuum), 8 runs (45 to 67 atoms): 779 to 1,507 s each on 32 vCPUs (AMD EPYC, Intel Xeon).", "relaxation with outer waters by B3LYP-D4 in C-PCM water, in PySCF, 7 runs (45 to 61 atoms): 387 to 1,728 s each on 16 vCPUs (AMD EPYC, Intel Xeon).", "def2-TZVPD single points in PySCF, in three functionals in SMD water, 5 runs (58 to 67 atoms): 779 to 1,933 s each on 32 vCPUs (AMD EPYC, Intel Xeon).", "vibrations with outer waters by B3LYP-D4 in C-PCM water, in PySCF, 10 runs (45 to 67 atoms): 1,292 to 5,594 s each on 32 vCPUs (AMD EPYC, Intel Xeon).", "def2-TZVPD single points in PySCF, in three functionals in SMD water, 3 runs (45 atoms): 629 to 768 s each on 16 vCPUs (AMD EPYC).", "a search by a learned potential (OrbMol-v2, with a cheap continuum), with single points and forces by B3LYP-D4 in C-PCM water in PySCF (31 atoms): 988 s on 16 vCPUs (AMD EPYC).", "relaxation of the likeliest forms by B3LYP-D4 in C-PCM water, in PySCF (31 atoms): 1,855 s on 16 vCPUs (AMD EPYC).", "a search for forms with more bound waters by a learned potential (OrbMol-v2, with a cheap continuum), with single points by B3LYP-D4 in C-PCM water in PySCF (31 atoms): 226 s on 8 vCPUs (AMD EPYC).", "relaxation with outer waters by B3LYP-D4 in C-PCM water, in PySCF (67 atoms): 1,677 s on 32 vCPUs (AMD EPYC)."]}